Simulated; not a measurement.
{"formula": "La2NiCoO6", "space_group": "P2_1/c", "property": "band gap and magnetic moments under pressure", "method": {"name": "r²SCAN+U (U = 2.4 eV on Ni and 2.3 eV on Co), from cells of slightly less and more volume with the shape and atoms relaxed, at 0 K", "program": "dft", "known_error": "In our tests of r²SCAN on nine mostly stiff crystals without moments, the gap's dE/d ln V was on average 1.0 eV from the measured one and its dE/dP 7 meV per GPa, though a soft crystal's error per GPa can be many times that, and those tests say nothing of a magnet's slopes."}, "notes": ["The remaining notes are on the crystal's structure and ground state.", "In our tests on oxides, the gap in r²SCAN with a U missed measured ones by 0.5 eV on average, and was about as often too wide as too narrow.", "r²SCAN+U can choose the wrong magnetic order, or give one to a crystal that really has none."], "caution": "Some of these results are doubtful; see the notes after them.", "structure": {"cell": {"a": 5.493, "b": 5.43, "c": 9.44, "beta": 125.4}, "sites": [["La", "4e", 0.254, 0.0171, 0.7501], ["Ni", "2a", 0, 0, 0], ["Co", "2d", 0.5, 0, 0.5], ["O", "4e", 0.1931, 0.0059, 0.2571], ["O", "4e", 0.2731, 0.7242, 0.0348], ["O", "4e", 0.3124, 0.235, 0.0339]], "relaxed_in": "r²SCAN+U (U = 2.4 eV on Ni and 2.3 eV on Co)", "starting_structure": "a calculated one from the Alexandria database"}, "values": {"gap_slope_with_pressure_meV_per_GPa": 2.1, "gap_slope_with_log_volume_eV": -0.35, "least_direct_gap_slope_with_log_volume_eV": -1.7, "log_moment_slope_with_log_volume": 0.73, "hydrostatic_bulk_modulus_GPa": 167}, "ground_state": {"method": "r²SCAN+U", "program": "dft", "energy_above_hull_meV_per_atom": 0, "band_gap_eV": 0.51, "magnetic_order": "ferromagnetic"}, "notes_on_the_results": {"notes": ["With 2% less and more volume (steps of 0.02 in ln V), and the shape and atoms relaxed, in the same magnetic order, the pressure changes by +3.50 and −3.16 GPa, which is a bulk modulus of 167 GPa. Each 1% of volume changes a by 0.24%, b by 0.39% and c by 0.33%, and the angles too.", "The r²SCAN+U gap changes by +5 meV when squeezed and by −9 meV when stretched, so dE/d ln V is −0.35 eV and dE/dP is 2.1 meV per GPa. The two sides differ, so that slope is rough.", "The least direct gap changes by +31 meV when squeezed and by −37 meV when stretched, so its dE/d ln V is −1.70 eV and its dE/dP is 10.2 meV per GPa.", "The integral of the spin density's size, which is 0.36 μB per atom, changes by −1.38% when squeezed and by +1.52% when stretched, so d ln m/d ln V is 0.73. The net moment doesn't change.", "A slope of under 1 eV in the volume is within the method's error, so even its sign is unsure."]}, "run_times": {"this_property": ["r²SCAN+U relaxation in a fixed cell, 9 runs (20 atoms, 200 k-points, spin-polarised): from 33 s (2 steps) to 82 s (4 steps) on 16 vCPUs (AMD EPYC), summing to 9.4 min.", "r²SCAN+U single point with band energies, 3 runs (20 atoms, 200 k-points, bands at 68 k-points, spin-polarised): 35 to 67 s each on 16 vCPUs, summing to 2.3 min.", "Together these used 3.1 vCPU-hours."]}}